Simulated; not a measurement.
{"formula": "Rb3ZnMn2F9", "space_group": "P-3m1", "property": "relaxed structure and formation energy", "method": {"name": "r²SCAN+U (U = 1.7 eV on Mn)", "program": "dft", "known_error": "On oxides and halides with a U in our tests, it missed measured formation enthalpies by 0.03 eV per atom and volumes by 1% on average. Its competing phases and elements may have used any of our builds. Put on one zero, their energies agreed within 0.13 meV per atom in nine of ten, but about one magnetic run in fifty ended in another state."}, "notes": ["A learned potential took the relaxation's first steps, and DFT finished it. No distortion of lower symmetry was looked for, except any that an order of spins or orbitals brings, so the crystal may be unstable against one.", "The hull is built from a list of measured and predicted phases of these elements, in the same method. Most of those were relaxed by a learned potential and then loosely by DFT, which in a few left the potential's cell as it was.", "The energies of the metals with a U, and of O₂, F₂ and Cl₂, each have a shift that is fitted to measured formation enthalpies.", "In our tests on fluorides of Cr and Co, the method favoured the metal's higher valence by about 0.2 eV per metal atom, which bears on the energy above the hull.", "A label such as Rb1 counts that element's sites, in the structure's order.", "The formation energy is relative to bcc Rb, hcp Zn, Mn's fitted energy and F₂'s fitted energy.", "Our list of phases has no other structure of this formula, so none was compared.", "In our tests on five chlorides and bromides, the gap in r²SCAN with a U was up to 1.5 eV too narrow. We have tested no fluoride, whose gap may be several eV too narrow.", "r²SCAN+U can choose the wrong magnetic order, or give one to a crystal that really has none."], "structure": {"cell": {"a": 5.932, "c": 7.269}, "sites": [["Rb", "1a", 0, 0, 0], ["Rb", "2d", "1/3", "2/3", 0.3339], ["Zn", "1b", 0, 0, 0.5], ["Mn", "2d", "1/3", "2/3", 0.8287], ["F", "3e", 0.5, 0, 0], ["F", "6i", 0.1631, 0.8369, 0.662]], "relaxed_in": "r²SCAN+U (U = 1.7 eV on Mn)", "before_relaxation": {"source": "a calculated one from the Alexandria database", "space_group": "P-3m1", "cell": {"a": 6.035, "c": 7.391}, "sites": [["Rb", "1a", 0, 0, 0], ["Rb", "2d", "1/3", "2/3", 0.3343], ["Zn", "1b", 0, 0, 0.5], ["Mn", "2d", "1/3", "2/3", 0.8296], ["F", "3e", 0.5, 0, 0], ["F", "6i", 0.1637, 0.8363, 0.6626]]}}, "values": {"formation_energy_eV_per_atom": -2.972, "energy_above_hull_meV_per_atom": 0, "band_gap_eV": 4.13, "gap_is_direct": false, "least_direct_gap_eV": 4.14, "density_g_per_cm3": 4.52, "volume_Å3_per_atom": 14.77, "magnetic_order": "antiferromagnetic", "kind_of_order_is_decided_in_this_method": true, "net_moment_μB_per_formula_unit": 0.0, "dimensions_of_bonding": 3, "is_polar": false, "nearest_neighbours_Å": {"Zn–F": 2.05, "Mn–F": 2.12, "Rb–F": 2.96}, "neighbours": {"Rb1": "12 F at 2.97 Å [RbF₁₂ cuboctahedron]", "Rb2": "12 F (3 at 2.96 and 9 at 2.97 Å) [RbF₁₂ cuboctahedron]", "Zn": "6 F at 2.05 Å [ZnF₆ octahedron]", "Mn": "6 F (3 at 2.12 and 3 at 2.13 Å) [MnF₆ octahedron]", "F1": "2 Mn at 2.12 Å (180° apart) and 4 Rb at 2.97 Å", "F2": "1 Zn at 2.05 Å, 1 Mn at 2.13 Å (Zn–F–Mn 180°) and 4 Rb (1 at 2.96 and 3 at 2.97 Å)"}, "shortest_distances_of_other_pairs_Å": {"Rb–Mn": 3.6, "Rb–Zn": 3.63}, "lowest_mixture_of_other_formulas": [{"formula": "Rb2ZnMnF6", "space_group": "Fm-3m", "share_of_atoms": 0.667, "formation_energy_eV_per_atom": -2.937, "structure_is_from": "Alexandria"}, {"formula": "RbMnF3", "space_group": "Pm-3m", "share_of_atoms": 0.333, "formation_energy_eV_per_atom": -3.043, "structure_is_from": "the Materials Project"}], "energy_above_that_mixture_meV_per_atom": 0}, "notes_on_the_results": {"notes": ["Through its 6 F, Zn shares corners with 6 Mn. Through its 6 F, Mn shares corners with 3 Zn and 3 Mn (Mn–F–Mn 180°). That count leaves out Rb.", "The relaxed crystal is itself among the listed phases, one from Alexandria.", "Occupations of the d shells' natural orbitals, out of 1 for each spin, with U = 1.7 eV on Mn: Mn, majority 1.00 × 3, 0.99 × 2 and minority 0.07 × 2, 0.03 × 3.", "The band gap is indirect, from L to Γ. The least direct gap lies at Γ."]}, "run_times": {"relaxation_and_ground_state": ["The learned potential PET-OMat, first guess at the structure, which DFT may not use (15 atoms): 8 s on 4 vCPUs (AMD EPYC).", "r²SCAN+U single point, 8 runs (spin-polarised): from 9 s (15 atoms, 36 k-points, light settings) to 29 s (30 atoms, 24 k-points, light settings) on 4 vCPUs (Intel Xeon), summing to 2.2 min.", "r²SCAN+U single point, 4 runs (spin-polarised): from 9 s (30 atoms, 24 k-points, light settings) to 18 s (15 atoms, 240 k-points) on 16 vCPUs (Intel Xeon), summing to 49 s.", "r²SCAN+U relaxation (15 atoms, 4×4×4 k-mesh, spin-polarised, 5 steps): 17 s on 16 vCPUs (Intel Xeon).", "r²SCAN+U single point with band energies, 2 runs (15 atoms, 240 k-points, spin-polarised): 18 s (bands at 39 k-points) and 22 s (bands at 9 k-points) on 16 vCPUs (Intel Xeon).", "Together these used 37 vCPU-minutes."]}}